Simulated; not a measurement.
{"material": "Ir₂P on diamond(111)", "family": "contacts to diamond", "design": {"semiconductor": "diamond", "face": "(111)", "contact": "Ir2P", "termination": null}, "name": "Ir₂P on diamond(111)", "semiconductor": "diamond", "semiconductor_face": "(111)", "contact": "Ir2P", "contact_structure": "relaxed from COD 1539075", "contact_space_group": "Fm-3m", "spin": "none, so any magnetic order is left out", "terminating_element": null, "segregated_element": null, "method": "Periodic cells of alternating semiconductor and contact, each with two interfaces and its own orientation of the contact, which takes the strain. The learned potential PET-MAD chose each cell's endings and arrangement. Our DFT code then relaxed all but the semiconductor's middle in r²SCAN (PAW, 480 eV). A barrier joins r²SCAN's Fermi level to the bulk's HSE06 band edges through the electrostatic potential in that middle, with spin–orbit coupling in the valence edge. It and the interface energy are means of the cell's two interfaces. The interface energy is against the bulk semiconductor and the strained contact, whose strain energy is the learned potential's, at the chemical potentials given, which are in the middle of any range that is left free, and against the pure element for any added atoms. That with no reservoir has each cell at the potentials that favour it least, of those that the two crystals allow. A relaxation has settled once its forces are under 0.12 eV/Å and the next step promises under 0.03 eV, or once they are under 0.35 eV/Å and two steps have gained under 0.03 eV.", "check_against_measurements": {"summary": "This method failed its comparison with measurements on such contacts. Against published hole barriers of 38 contacts on bare or terminated diamond, it was 0.62 eV off (root mean square), and 0.31 eV too high on average. The difference between two contacts or terminations was 0.66 eV off, which ties with the 0.67 eV of predicting none. Compounds and interface energies are unchecked. That comparison came before terminated faces were made to keep their order, and a rerun of most of those cases was no better. The calculated gap is 5.30 eV, against a measured 5.47 (as quoted by Baumann and Nemanich, Journal of Applied Physics 83, 2072, 1998). So these values are this method's, and aren't known to be a real contact's.", "properties": {}}, "notes": ["every interface is clean and at 0 K; the search lets the outer 3 to 4 Å of each crystal mix, which for a reactive metal can take up most or all of the contact, as that may be only 11 Å thick", "the search is short and can miss the lowest arrangement, and the barriers have no image lowering or band bending", "the k-mesh is shifted to leave out the zone's centre, so states at a band's very edge aren't sampled; a negative barrier means that the Fermi level lies in the band, and its size is rough", "VASP supplied the band edges' small steps from the k-mesh to the true extrema, and the spin–orbit shift"], "electron_barrier_eV": 4.43, "hole_barrier_eV": 0.86, "hse06_band_gap_eV": 5.3, "interface_energy_J_per_m2": 2.47, "interface_energy_with_no_reservoir_J_per_m2": 2.77, "values_are": "means over the cells", "cells_without_a_result": 0, "barrier_standard_error_eV": 0.1, "barrier_standard_error_is": "from the 0.14 eV by which such a contact's cells usually scatter", "chemical_potentials_against_the_elements_eV": {"C": 0.0, "Ir": -0.36, "P": -0.71}, "cells": [{"contact_face": "(111)", "contact_strains_percent": [-2.0, -2.0], "area_angstrom2": 38.4, "formula": "C126Ir26P15", "electron_barrier_eV": 4.44, "hole_barrier_eV": 0.85, "interface_energy_J_per_m2": 2.42, "k_mesh": [6, 6, 1], "largest_force_eV_per_angstrom": 0.19, "relaxation_settled": true, "thickest_mixed_layer_angstrom": 0.0, "contact_atoms": 41, "contact_atoms_over_3.6_angstrom_from_the_semiconductors": 27, "structure_from_the_learned_potential": {"lattice_angstrom": [[-1.259, 6.541, 0.0], [-5.035, -4.361, 0.0], [-2.509, -0.006, 33.657]], "species": ["P", "P", "P", "Ir", "Ir", "Ir", "Ir", "Ir", "Ir", "Ir", "P", "P", "P", "C", "C", "C", "C", "C", "C", "C", "C", "C", "C", "C", "C", "C", "C", "C", "C", "C", "C", "C", "C", "C", "C", "C", "C", "C", "C", "C", "C", "C", "C", "C", "C", "C", "C", "C", "C", "C", "C", "C", "C", "C", "C", "C", "C", "C", "C", "C", "C", "C", "C", "C", "C", "C", "C", "C", "C", "C", "C", "C", "C", "C", "C", "C", "C", "C", "C", "C", "C", "C", "C", "C", "C", "C", "C", "C", "C", "C", "C", "C", "C", "C", "C", "C", "C", "C", "C", "C", "C", "C", "C", "C", "C", "C", "C", "C", "C", "C", "C", "C", "C", "C", "C", "C", "C", "C", "C", "C", "C", "C", "C", "C", "C", "C", "C", "C", "C", "C", "C", "C", "C", "C", "C", "C", "C", "C", "C", "P", "P", "P", "Ir", "Ir", "Ir", "Ir", "Ir", "Ir", "Ir", "P", "P", "P", "Ir", "Ir", "Ir", "Ir", "Ir", "Ir", "P", "P", "P", "Ir", "Ir", "Ir", "Ir", "Ir", "Ir"], "cartesian_positions_angstrom": [[-4.637, 0.724, -13.544], [-3.355, 4.372, -13.543], [-0.861, 1.474, -13.543], [-1.684, 5.882, -12.7], [-4.163, -1.483, -12.698], [-3.007, 2.165, -12.699], [-1.405, 1.103, -10.675], [-4.026, 0.427, -10.675], [-2.129, -1.512, -10.679], [-5.038, 2.914, -10.614], [-4.827, -1.634, -10.277], [-1.203, 5.366, -10.276], [-2.786, 2.826, -10.275], [-1.274, 0.755, -8.488], [-2.481, -1.456, -8.49], [-3.798, 0.697, -8.494], [-5.035, 2.907, -8.466], [-5.015, -1.481, -8.442], [-1.251, 5.119, -8.441], [-2.554, 2.9, -8.442], [-1.261, 3.632, -7.991], [-1.259, -0.708, -7.973], [-2.538, 1.442, -7.981], [-3.761, -0.738, -7.981], [-5.027, 1.455, -7.96], [-3.785, 3.642, -7.956], [-5.038, -2.917, -7.959], [-1.264, 3.635, -6.429], [-1.259, -0.717, -6.414], [-3.767, -0.731, -6.417], [-2.522, 1.444, -6.419], [-5.033, 1.457, -6.411], [-3.78, 3.64, -6.409], [-5.036, -2.914, -6.411], [-1.259, 2.178, -5.915], [-5.036, -0.002, -5.911], [-2.52, 4.366, -5.912], [-3.776, -2.182, -5.904], [-3.775, 2.18, -5.904], [-2.516, -0.003, -5.903], [-6.296, 2.182, -5.902], [-1.259, 2.181, -4.37], [-5.034, -0.002, -4.363], [-2.518, 4.36, -4.37], [-3.779, -2.181, -4.364], [-2.521, 0.001, -4.363], [-3.775, 2.177, -4.361], [-1.26, 6.54, -4.364], [-5.036, -1.455, -3.85], [-1.261, 5.086, -3.852], [-3.777, 0.726, -3.848], [-5.035, 2.906, -3.852], [-1.26, 0.727, -3.852], [-2.516, 2.906, -3.851], [-2.518, -1.453, -3.852], [-5.036, -1.454, -2.313], [-1.259, 5.088, -2.313], [-3.777, 0.727, -2.313], [-5.036, 2.907, -2.313], [-1.259, 0.727, -2.313], [-2.518, 2.907, -2.313], [-2.518, -1.454, -2.313], [-3.777, -0.727, -1.799], [-5.036, 1.454, -1.799], [-2.518, 1.454, -1.799], [-3.777, 3.634, -1.799], [-5.036, -2.907, -1.799], [-1.259, 3.634, -1.799], [-1.259, -0.727, -1.799], [-3.777, -0.727, -0.257], [-5.036, 1.454, -0.257], [-2.518, 1.454, -0.257], [-3.777, 3.634, -0.257], [-5.036, -2.907, -0.257], [-1.259, 3.634, -0.257], [-1.259, -0.727, -0.257], [-2.518, 0.0, 0.257], [-3.777, 2.18, 0.257], [-1.259, 2.18, 0.257], [-2.518, 4.361, 0.257], [-3.777, -2.18, 0.257], [-5.036, 0.0, 0.257], [-1.259, 6.541, 0.257], [-2.518, 0.0, 1.799], [-3.777, 2.18, 1.799], [-1.259, 2.18, 1.799], [-2.518, 4.361, 1.799], [-3.777, -2.18, 1.799], [-5.036, 0.0, 1.799], [-1.259, 6.541, 1.799], [-1.259, 0.727, 2.313], [-2.518, 2.907, 2.313], [-5.036, -1.454, 2.313], [-1.259, 5.088, 2.313], [-2.518, -1.454, 2.313], [-3.777, 0.727, 2.313], [-5.036, 2.907, 2.313], [-1.26, 0.731, 3.849], [-2.519, 2.913, 3.847], [-5.036, -1.45, 3.853], [-1.266, 5.091, 3.849], [-2.519, -1.447, 3.852], [-3.779, 0.726, 3.856], [-5.035, 2.91, 3.851], [-2.52, 1.459, 4.362], [-3.778, 3.638, 4.361], [-5.034, -2.904, 4.362], [-5.039, 1.455, 4.364], [-1.263, 3.639, 4.368], [-3.778, -0.728, 4.372], [-1.261, -0.723, 4.363], [-1.262, -0.716, 5.901], [-5.035, -2.903, 5.902], [-3.781, 3.642, 5.902], [-2.52, 1.456, 5.903], [-3.78, -0.72, 5.914], [-5.034, 1.46, 5.912], [-1.268, 3.642, 5.915], [-1.264, 2.181, 6.411], [-2.516, 0.001, 6.414], [-3.775, -2.182, 6.419], [-2.533, 4.372, 6.421], [-6.29, 2.191, 6.416], [-3.771, 2.192, 6.416], [-5.039, 0.006, 6.434], [-1.266, 2.185, 7.962], [-2.518, -0.002, 7.96], [-5.026, -4.341, 7.966], [-2.538, 4.381, 7.986], [-3.776, -2.192, 7.981], [-3.761, 2.202, 7.98], [-5.036, 0.008, 8.0], [-3.745, 0.745, 8.447], [-5.045, -1.479, 8.445], [-1.283, 5.122, 8.45], [-1.262, 0.731, 8.467], [-2.496, 2.943, 8.498], [-2.556, -1.443, 8.506], [-5.017, 2.886, 8.501], [-5.094, -1.716, 10.282], [-3.511, 0.825, 10.283], [-1.469, 5.282, 10.287], [-1.258, 0.739, 10.623], [-2.273, 3.225, 10.683], [-2.913, -1.382, 10.687], [-4.893, 2.549, 10.685], [-4.628, -2.238, 12.713], [-3.305, 1.478, 12.711], [-2.149, 5.126, 12.714], [-2.955, -0.725, 13.557], [-5.453, 2.172, 13.557], [-1.675, 2.921, 13.556], [-3.779, 3.636, 14.399], [-5.039, 0.002, 14.326], [-1.263, 0.729, 14.397], [-1.671, 2.918, 15.998], [-2.954, -0.72, 15.997], [-5.458, 2.169, 15.997], [-3.78, 3.637, 16.836], [-5.039, 0.003, 16.834], [-1.263, 0.73, 16.838], [-4.607, -2.183, 17.674], [-2.114, 5.082, 17.673], [-3.363, 1.469, 17.673], [-3.781, 3.636, 19.345], [-5.042, 0.002, 19.27], [-1.264, 0.73, 19.276]]}, "structure_relaxed_in_r2scan": {"lattice_angstrom": [[-1.259, 6.541, 0.0], [-5.035, -4.361, 0.0], [-2.517, -0.066, 33.704]], "species": ["P", "P", "P", "Ir", "Ir", "Ir", "Ir", "Ir", "Ir", "Ir", "P", "P", "P", "C", "C", "C", "C", "C", "C", "C", "C", "C", "C", "C", "C", "C", "C", "C", "C", "C", "C", "C", "C", "C", "C", "C", "C", "C", "C", "C", "C", "C", "C", "C", "C", "C", "C", "C", "C", "C", "C", "C", "C", "C", "C", "C", "C", "C", "C", "C", "C", "C", "C", "C", "C", "C", "C", "C", "C", "C", "C", "C", "C", "C", "C", "C", "C", "C", "C", "C", "C", "C", "C", "C", "C", "C", "C", "C", "C", "C", "C", "C", "C", "C", "C", "C", "C", "C", "C", "C", "C", "C", "C", "C", "C", "C", "C", "C", "C", "C", "C", "C", "C", "C", "C", "C", "C", "C", "C", "C", "C", "C", "C", "C", "C", "C", "C", "C", "C", "C", "C", "C", "C", "C", "C", "C", "C", "C", "C", "P", "P", "P", "Ir", "Ir", "Ir", "Ir", "Ir", "Ir", "Ir", "P", "P", "P", "Ir", "Ir", "Ir", "Ir", "Ir", "Ir", "P", "P", "P", "Ir", "Ir", "Ir", "Ir", "Ir", "Ir"], "cartesian_positions_angstrom": [[-4.611, 0.741, -13.58], [-3.335, 4.399, -13.581], [-0.837, 1.501, -13.58], [-1.652, 5.91, -12.705], [-4.146, -1.461, -12.706], [-3.005, 2.205, -12.687], [-1.369, 1.078, -10.67], [-3.994, 0.467, -10.664], [-2.162, -1.518, -10.677], [-5.047, 2.903, -10.624], [-4.817, -1.61, -10.285], [-1.219, 5.356, -10.281], [-2.787, 2.796, -10.279], [-1.275, 0.767, -8.49], [-2.481, -1.449, -8.491], [-3.793, 0.7, -8.49], [-5.035, 2.911, -8.466], [-5.01, -1.471, -8.442], [-1.25, 5.123, -8.441], [-2.549, 2.897, -8.442], [-1.259, 3.638, -8.0], [-1.257, -0.7, -7.983], [-2.535, 1.446, -7.978], [-3.758, -0.733, -7.98], [-5.023, 1.456, -7.967], [-3.777, 3.646, -7.968], [-5.039, -2.908, -7.967], [-1.262, 3.639, -6.432], [-1.26, -0.713, -6.42], [-3.768, -0.727, -6.42], [-2.526, 1.453, -6.419], [-5.03, 1.458, -6.417], [-3.782, 3.64, -6.417], [-5.037, -2.91, -6.415], [-1.262, 2.183, -5.916], [-5.033, 0.001, -5.916], [-2.52, 4.368, -5.916], [-3.777, -2.177, -5.907], [-3.777, 2.184, -5.903], [-2.518, 0.005, -5.908], [-6.292, 2.182, -5.906], [-1.257, 2.183, -4.369], [-5.035, 0.0, -4.369], [-2.516, 4.364, -4.369], [-3.776, -2.176, -4.366], [-2.516, 0.004, -4.368], [-3.777, 2.184, -4.362], [-1.258, 6.543, -4.365], [-5.034, -1.451, -3.854], [-1.257, 5.089, -3.855], [-3.775, 0.728, -3.856], [-5.035, 2.912, -3.853], [-1.258, 0.729, -3.854], [-2.515, 2.91, -3.856], [-2.516, -1.449, -3.855], [-5.036, -1.454, -2.313], [-1.259, 5.088, -2.313], [-3.777, 0.727, -2.313], [-5.036, 2.907, -2.313], [-1.259, 0.727, -2.313], [-2.518, 2.907, -2.313], [-2.518, -1.454, -2.313], [-3.777, -0.727, -1.799], [-5.036, 1.454, -1.799], [-2.518, 1.454, -1.799], [-3.777, 3.634, -1.799], [-5.036, -2.907, -1.799], [-1.259, 3.634, -1.799], [-1.259, -0.727, -1.799], [-3.777, -0.727, -0.257], [-5.036, 1.454, -0.257], [-2.518, 1.454, -0.257], [-3.777, 3.634, -0.257], [-5.036, -2.907, -0.257], [-1.259, 3.634, -0.257], [-1.259, -0.727, -0.257], [-2.518, 0.0, 0.257], [-3.777, 2.18, 0.257], [-1.259, 2.18, 0.257], [-2.518, 4.361, 0.257], [-3.777, -2.18, 0.257], [-5.036, 0.0, 0.257], [-1.259, 6.541, 0.257], [-2.518, 0.0, 1.799], [-3.777, 2.18, 1.799], [-1.259, 2.18, 1.799], [-2.518, 4.361, 1.799], [-3.777, -2.18, 1.799], [-5.036, 0.0, 1.799], [-1.259, 6.541, 1.799], [-1.259, 0.727, 2.313], [-2.518, 2.907, 2.313], [-5.036, -1.454, 2.313], [-1.259, 5.088, 2.313], [-2.518, -1.454, 2.313], [-3.777, 0.727, 2.313], [-5.036, 2.907, 2.313], [-1.261, 0.73, 3.854], [-2.519, 2.908, 3.854], [-5.033, -1.45, 3.856], [-1.258, 5.088, 3.853], [-2.516, -1.45, 3.856], [-3.78, 0.728, 3.856], [-5.034, 2.914, 3.854], [-2.52, 1.454, 4.369], [-3.774, 3.638, 4.37], [-5.037, -2.904, 4.365], [-5.037, 1.458, 4.369], [-1.259, 3.636, 4.371], [-3.776, -0.726, 4.373], [-1.254, -0.724, 4.366], [-1.255, -0.731, 5.908], [-5.036, -2.906, 5.907], [-3.777, 3.632, 5.911], [-2.517, 1.45, 5.911], [-3.772, -0.732, 5.92], [-5.032, 1.457, 5.916], [-1.262, 3.633, 5.919], [-1.263, 2.176, 6.423], [-2.508, -0.007, 6.42], [-3.775, -2.192, 6.427], [-2.527, 4.361, 6.425], [-6.292, 2.186, 6.421], [-3.767, 2.184, 6.425], [-5.032, -0.0, 6.431], [-1.267, 2.184, 7.974], [-2.514, -0.005, 7.971], [-5.029, -4.358, 7.974], [-2.537, 4.366, 7.984], [-3.775, -2.199, 7.99], [-3.76, 2.192, 7.984], [-5.034, 0.003, 8.0], [-3.743, 0.74, 8.446], [-5.042, -1.482, 8.446], [-1.285, 5.105, 8.447], [-1.256, 0.729, 8.471], [-2.5, 2.934, 8.496], [-2.551, -1.45, 8.495], [-5.018, 2.875, 8.496], [-5.074, -1.717, 10.286], [-3.507, 0.843, 10.284], [-1.476, 5.249, 10.289], [-1.246, 0.736, 10.628], [-2.298, 3.172, 10.67], [-2.872, -1.384, 10.68], [-4.925, 2.56, 10.676], [-4.642, -2.268, 12.709], [-3.289, 1.437, 12.692], [-2.148, 5.102, 12.71], [-2.959, -0.757, 13.585], [-5.457, 2.141, 13.585], [-1.684, 2.9, 13.585], [-3.796, 3.598, 14.395], [-5.045, -0.017, 14.332], [-1.272, 0.697, 14.4], [-1.662, 2.889, 16.016], [-2.953, -0.754, 16.018], [-5.456, 2.137, 16.027], [-3.773, 3.605, 16.85], [-5.038, -0.029, 16.859], [-1.258, 0.698, 16.854], [-4.599, -2.211, 17.69], [-2.114, 5.048, 17.693], [-3.355, 1.439, 17.682], [-3.766, 3.593, 19.376], [-5.015, -0.021, 19.314], [-1.245, 0.698, 19.308]]}}, {"contact_face": "(111)", "contact_strains_percent": [-2.0, -2.0], "area_angstrom2": 38.4, "formula": "C140Ir26P15", "electron_barrier_eV": 4.42, "hole_barrier_eV": 0.87, "interface_energy_J_per_m2": 2.52, "k_mesh": [6, 6, 1], "largest_force_eV_per_angstrom": 0.283, "relaxation_settled": true, "thickest_mixed_layer_angstrom": 0.0, "contact_atoms": 41, "contact_atoms_over_3.6_angstrom_from_the_semiconductors": 27, "structure_from_the_learned_potential": {"lattice_angstrom": [[-1.259, 6.541, 0.0], [-5.035, -4.361, 0.0], [-1.275, 0.73, 35.718]], "species": ["P", "P", "P", "Ir", "Ir", "Ir", "Ir", "Ir", "Ir", "Ir", "P", "P", "P", "C", "C", "C", "C", "C", "C", "C", "C", "C", "C", "C", "C", "C", "C", "C", "C", "C", "C", "C", "C", "C", "C", "C", "C", "C", "C", "C", "C", "C", "C", "C", "C", "C", "C", "C", "C", "C", "C", "C", "C", "C", "C", "C", "C", "C", "C", "C", "C", "C", "C", "C", "C", "C", "C", "C", "C", "C", "C", "C", "C", "C", "C", "C", "C", "C", "C", "C", "C", "C", "C", "C", "C", "C", "C", "C", "C", "C", "C", "C", "C", "C", "C", "C", "C", "C", "C", "C", "C", "C", "C", "C", "C", "C", "C", "C", "C", "C", "C", "C", "C", "C", "C", "C", "C", "C", "C", "C", "C", "C", "C", "C", "C", "C", "C", "C", "C", "C", "C", "C", "C", "C", "C", "C", "C", "C", "C", "C", "C", "C", "C", "C", "C", "C", "C", "C", "C", "C", "C", "C", "C", "P", "P", "P", "Ir", "Ir", "Ir", "Ir", "Ir", "Ir", "Ir", "P", "P", "P", "Ir", "Ir", "Ir", "Ir", "Ir", "Ir", "P", "P", "P", "Ir", "Ir", "Ir", "Ir", "Ir", "Ir"], "cartesian_positions_angstrom": [[-5.441, 2.164, -13.558], [-1.667, 2.915, -13.558], [-2.945, -0.733, -13.56], [-2.138, 5.12, -12.715], [-3.294, 1.467, -12.713], [-4.622, -2.247, -12.711], [-2.266, 3.212, -10.698], [-2.898, -1.407, -10.693], [-4.878, 2.536, -10.696], [-1.249, 0.721, -10.631], [-1.436, 5.26, -10.291], [-3.516, 0.793, -10.289], [-5.087, -1.715, -10.288], [-2.492, 2.934, -8.515], [-2.552, -1.46, -8.515], [-5.009, 2.869, -8.519], [-1.257, 0.721, -8.492], [-1.261, 5.093, -8.439], [-3.76, 0.717, -8.439], [-5.039, -1.466, -8.438], [-3.77, 3.628, -8.04], [-1.283, -0.726, -7.984], [-5.021, -2.938, -7.982], [-2.496, 1.468, -7.98], [-1.259, 3.632, -7.961], [-5.026, 1.45, -7.962], [-3.771, -0.741, -7.96], [-3.768, 3.634, -6.444], [-5.026, -2.917, -6.421], [-2.512, 1.461, -6.422], [-5.029, 1.451, -6.414], [-1.265, -0.724, -6.428], [-1.259, 3.63, -6.416], [-3.774, -0.733, -6.416], [-3.771, 2.187, -5.912], [-3.764, -2.188, -5.916], [-2.517, 4.365, -5.914], [-1.254, 2.175, -5.91], [0.001, -0.003, -5.91], [-2.516, -0.001, -5.912], [-5.033, -0.007, -5.905], [-3.772, 2.176, -4.367], [-2.518, 4.357, -4.365], [-5.034, -0.009, -4.368], [-1.256, 2.173, -4.368], [-3.774, -2.188, -4.366], [-2.52, -0.002, -4.37], [0.002, -0.006, -4.367], [-5.034, -1.459, -3.851], [-1.253, 5.082, -3.852], [-3.78, 0.72, -3.855], [-5.03, 2.899, -3.853], [-1.258, 0.717, -3.852], [-2.518, 2.902, -3.851], [-2.516, -1.456, -3.849], [-5.036, -1.454, -2.313], [-1.259, 5.088, -2.313], [-3.777, 0.727, -2.313], [-5.036, 2.907, -2.313], [-1.259, 0.727, -2.313], [-2.518, 2.907, -2.313], [-2.518, -1.454, -2.313], [-3.777, -0.727, -1.799], [-5.036, 1.454, -1.799], [-2.518, 1.454, -1.799], [-3.777, 3.634, -1.799], [-5.036, -2.907, -1.799], [-1.259, 3.634, -1.799], [-1.259, -0.727, -1.799], [-3.777, -0.727, -0.257], [-5.036, 1.454, -0.257], [-2.518, 1.454, -0.257], [-3.777, 3.634, -0.257], [-5.036, -2.907, -0.257], [-1.259, 3.634, -0.257], [-1.259, -0.727, -0.257], [-2.518, 0.0, 0.257], [-3.777, 2.18, 0.257], [-1.259, 2.18, 0.257], [-2.518, 4.361, 0.257], [-3.777, -2.18, 0.257], [-5.036, 0.0, 0.257], [-1.259, 6.541, 0.257], [-2.518, 0.0, 1.799], [-3.777, 2.18, 1.799], [-1.259, 2.18, 1.799], [-2.518, 4.361, 1.799], [-3.777, -2.18, 1.799], [-5.036, 0.0, 1.799], [-1.259, 6.541, 1.799], [-1.259, 0.727, 2.313], [-2.518, 2.907, 2.313], [-5.036, -1.454, 2.313], [-1.259, 5.088, 2.313], [-2.518, -1.454, 2.313], [-3.777, 0.727, 2.313], [-5.036, 2.907, 2.313], [-1.262, 0.725, 3.85], [-2.514, 2.905, 3.851], [-5.034, -1.454, 3.851], [-1.26, 5.086, 3.854], [-2.518, -1.453, 3.851], [-3.775, 0.732, 3.852], [-5.033, 2.903, 3.853], [-3.776, -0.723, 4.358], [-5.037, 1.451, 4.364], [-1.26, -0.727, 4.362], [-5.036, -2.911, 4.356], [-2.516, 1.455, 4.364], [-1.257, 3.632, 4.362], [-3.772, 3.633, 4.358], [-3.781, -0.724, 5.901], [-5.041, 1.452, 5.904], [-2.523, 1.457, 5.904], [-5.036, -2.912, 5.898], [-3.779, 3.634, 5.899], [-1.262, 3.63, 5.904], [-1.263, -0.729, 5.903], [-1.257, 2.173, 6.414], [-5.041, 0.002, 6.416], [-6.3, 2.175, 6.412], [-3.782, 2.182, 6.41], [-3.78, -2.181, 6.41], [-2.522, 0.002, 6.411], [-2.518, 4.36, 6.416], [-3.782, -2.179, 7.948], [-1.257, 2.173, 7.954], [-3.776, 2.186, 7.95], [-2.523, 0.001, 7.951], [-0.006, -0.007, 7.954], [-5.042, 0.004, 7.958], [-2.513, 4.362, 7.962], [-5.039, -1.449, 8.456], [-2.519, -1.455, 8.455], [-5.042, 2.906, 8.455], [-2.504, 2.905, 8.467], [-1.266, 0.713, 8.465], [-3.786, 0.738, 8.463], [-1.258, 5.089, 8.48], [-5.036, -1.446, 9.997], [-2.522, -1.458, 9.999], [-5.043, 2.91, 10.0], [-2.5, 2.904, 10.024], [-3.787, 0.751, 10.022], [-1.275, 0.711, 10.02], [-1.262, 5.092, 10.074], [-3.778, 3.627, 10.48], [-3.775, -0.718, 10.478], [-5.049, -2.901, 10.476], [-2.518, 1.454, 10.528], [-5.056, 1.49, 10.554], [-1.222, 3.635, 10.548], [-1.286, -0.759, 10.546], [-3.59, 3.454, 12.33], [-3.718, -0.471, 12.329], [-5.287, -2.977, 12.327], [-2.518, 1.456, 12.672], [-0.871, 3.581, 12.732], [-5.189, 1.822, 12.736], [-1.505, -1.038, 12.733], [-2.899, 3.59, 14.755], [-0.486, 0.701, 14.756], [-4.194, 0.054, 14.756], [-4.633, 2.188, 15.601], [-0.834, 2.903, 15.602], [-2.113, -0.742, 15.603], [-1.268, 5.083, 16.443], [-3.785, -2.184, 16.371], [-2.527, 1.45, 16.442], [-4.627, 2.19, 18.043], [-2.117, -0.739, 18.043], [-0.835, 2.898, 18.043], [-1.268, 5.086, 18.882], [-3.785, -2.183, 18.878], [-2.527, 1.452, 18.882], [-2.936, 3.64, 19.719], [-0.427, 0.71, 19.719], [-4.218, 0.001, 19.719], [-1.268, 5.084, 21.39], [-3.786, -2.184, 21.318], [-2.527, 1.451, 21.32]]}, "structure_relaxed_in_r2scan": {"lattice_angstrom": [[-1.259, 6.541, 0.0], [-5.035, -4.361, 0.0], [-1.248, 0.793, 35.78]], "species": ["P", "P", "P", "Ir", "Ir", "Ir", "Ir", "Ir", "Ir", "Ir", "P", "P", "P", "C", "C", "C", "C", "C", "C", "C", "C", "C", "C", "C", "C", "C", "C", "C", "C", "C", "C", "C", "C", "C", "C", "C", "C", "C", "C", "C", "C", "C", "C", "C", "C", "C", "C", "C", "C", "C", "C", "C", "C", "C", "C", "C", "C", "C", "C", "C", "C", "C", "C", "C", "C", "C", "C", "C", "C", "C", "C", "C", "C", "C", "C", "C", "C", "C", "C", "C", "C", "C", "C", "C", "C", "C", "C", "C", "C", "C", "C", "C", "C", "C", "C", "C", "C", "C", "C", "C", "C", "C", "C", "C", "C", "C", "C", "C", "C", "C", "C", "C", "C", "C", "C", "C", "C", "C", "C", "C", "C", "C", "C", "C", "C", "C", "C", "C", "C", "C", "C", "C", "C", "C", "C", "C", "C", "C", "C", "C", "C", "C", "C", "C", "C", "C", "C", "C", "C", "C", "C", "C", "C", "P", "P", "P", "Ir", "Ir", "Ir", "Ir", "Ir", "Ir", "Ir", "P", "P", "P", "Ir", "Ir", "Ir", "Ir", "Ir", "Ir", "P", "P", "P", "Ir", "Ir", "Ir", "Ir", "Ir", "Ir"], "cartesian_positions_angstrom": [[-5.473, 2.124, -13.6], [-1.695, 2.883, -13.594], [-2.97, -0.771, -13.6], [-2.167, 5.082, -12.73], [-3.304, 1.429, -12.707], [-4.649, -2.29, -12.729], [-2.313, 3.183, -10.687], [-2.9, -1.4, -10.699], [-4.919, 2.55, -10.685], [-1.254, 0.731, -10.615], [-1.461, 5.24, -10.29], [-3.528, 0.818, -10.282], [-5.095, -1.702, -10.279], [-2.504, 2.931, -8.502], [-2.562, -1.46, -8.503], [-5.021, 2.867, -8.502], [-1.26, 0.722, -8.472], [-1.268, 5.088, -8.44], [-3.766, 0.724, -8.436], [-5.041, -1.471, -8.434], [-3.782, 3.626, -8.025], [-1.281, -0.737, -7.981], [-5.026, -2.932, -7.975], [-2.511, 1.467, -7.974], [-1.264, 3.628, -7.97], [-5.034, 1.445, -7.968], [-3.782, -0.733, -7.966], [-3.78, 3.626, -6.432], [-5.029, -2.924, -6.42], [-2.514, 1.455, -6.419], [-5.037, 1.446, -6.417], [-1.271, -0.734, -6.42], [-1.263, 3.632, -6.419], [-3.777, -0.735, -6.415], [-3.778, 2.175, -5.915], [-3.775, -2.189, -5.914], [-2.525, 4.352, -5.913], [-1.256, 2.175, -5.911], [-0.004, -0.01, -5.908], [-2.519, -0.004, -5.908], [-5.036, -0.009, -5.906], [-3.773, 2.184, -4.372], [-2.519, 4.359, -4.369], [-5.036, -0.004, -4.364], [-1.254, 2.18, -4.367], [-3.774, -2.184, -4.37], [-2.517, 0.0, -4.365], [-0.0, -0.004, -4.366], [-5.031, -1.459, -3.853], [-1.261, 5.084, -3.853], [-3.777, 0.73, -3.856], [-5.032, 2.905, -3.856], [-1.256, 0.726, -3.854], [-2.516, 2.906, -3.857], [-2.517, -1.458, -3.856], [-5.036, -1.454, -2.313], [-1.259, 5.088, -2.313], [-3.777, 0.727, -2.313], [-5.036, 2.907, -2.313], [-1.259, 0.727, -2.313], [-2.518, 2.907, -2.313], [-2.518, -1.454, -2.313], [-3.777, -0.727, -1.799], [-5.036, 1.454, -1.799], [-2.518, 1.454, -1.799], [-3.777, 3.634, -1.799], [-5.036, -2.907, -1.799], [-1.259, 3.634, -1.799], [-1.259, -0.727, -1.799], [-3.777, -0.727, -0.257], [-5.036, 1.454, -0.257], [-2.518, 1.454, -0.257], [-3.777, 3.634, -0.257], [-5.036, -2.907, -0.257], [-1.259, 3.634, -0.257], [-1.259, -0.727, -0.257], [-2.518, 0.0, 0.257], [-3.777, 2.18, 0.257], [-1.259, 2.18, 0.257], [-2.518, 4.361, 0.257], [-3.777, -2.18, 0.257], [-5.036, 0.0, 0.257], [-1.259, 6.541, 0.257], [-2.518, 0.0, 1.799], [-3.777, 2.18, 1.799], [-1.259, 2.18, 1.799], [-2.518, 4.361, 1.799], [-3.777, -2.18, 1.799], [-5.036, 0.0, 1.799], [-1.259, 6.541, 1.799], [-1.259, 0.727, 2.313], [-2.518, 2.907, 2.313], [-5.036, -1.454, 2.313], [-1.259, 5.088, 2.313], [-2.518, -1.454, 2.313], [-3.777, 0.727, 2.313], [-5.036, 2.907, 2.313], [-1.257, 0.726, 3.856], [-2.515, 2.91, 3.853], [-5.032, -1.454, 3.855], [-1.26, 5.087, 3.851], [-2.519, -1.453, 3.853], [-3.778, 0.728, 3.855], [-5.036, 2.91, 3.852], [-3.775, -0.726, 4.368], [-5.038, 1.455, 4.366], [-1.259, -0.73, 4.366], [-5.033, -2.907, 4.367], [-2.517, 1.455, 4.367], [-1.256, 3.635, 4.367], [-3.775, 3.634, 4.365], [-3.78, -0.725, 5.906], [-5.041, 1.457, 5.908], [-2.518, 1.451, 5.908], [-5.037, -2.908, 5.904], [-3.776, 3.639, 5.906], [-1.257, 3.635, 5.908], [-1.258, -0.724, 5.906], [-1.258, 2.178, 6.422], [-5.036, 0.003, 6.422], [-6.297, 2.184, 6.424], [-3.776, 2.184, 6.422], [-3.78, -2.179, 6.417], [-2.522, -0.003, 6.423], [-2.514, 4.363, 6.422], [-3.775, -2.184, 7.957], [-1.257, 2.174, 7.966], [-3.778, 2.183, 7.966], [-2.521, 0.004, 7.966], [-0.002, -0.006, 7.963], [-5.038, 0.004, 7.965], [-2.51, 4.359, 7.967], [-5.032, -1.451, 8.47], [-2.514, -1.456, 8.469], [-5.043, 2.903, 8.47], [-2.508, 2.904, 8.478], [-1.26, 0.713, 8.476], [-3.786, 0.735, 8.475], [-1.255, 5.089, 8.482], [-5.033, -1.456, 10.023], [-2.513, -1.461, 10.021], [-5.041, 2.905, 10.019], [-2.497, 2.902, 10.035], [-3.786, 0.739, 10.03], [-1.271, 0.704, 10.029], [-1.255, 5.083, 10.072], [-3.77, 3.619, 10.487], [-3.77, -0.722, 10.488], [-5.05, -2.915, 10.489], [-2.519, 1.448, 10.533], [-5.052, 1.484, 10.552], [-1.221, 3.63, 10.556], [-1.273, -0.763, 10.553], [-3.583, 3.471, 12.338], [-3.727, -0.487, 12.331], [-5.294, -3.006, 12.334], [-2.532, 1.44, 12.671], [-0.887, 3.571, 12.749], [-5.162, 1.803, 12.737], [-1.475, -1.013, 12.738], [-2.882, 3.618, 14.774], [-0.485, 0.73, 14.755], [-4.174, 0.088, 14.775], [-4.611, 2.215, 15.644], [-0.818, 2.929, 15.644], [-2.094, -0.725, 15.639], [-1.24, 5.118, 16.459], [-3.767, -2.168, 16.388], [-2.502, 1.476, 16.46], [-4.615, 2.219, 18.084], [-2.119, -0.717, 18.074], [-0.822, 2.925, 18.077], [-1.264, 5.109, 18.905], [-3.774, -2.16, 18.918], [-2.519, 1.475, 18.911], [-2.919, 3.666, 19.748], [-0.424, 0.73, 19.739], [-4.216, 0.024, 19.745], [-1.27, 5.118, 21.436], [-3.798, -2.169, 21.363], [-2.536, 1.475, 21.363]]}}], "notes_on_the_results": {"notes": ["the search could add or remove atoms at the chemical potentials given, as if from a reservoir, and the interface energy includes what that gained; had the two crystals been their only source, with pure elements left over, the same cells would give 2.77 J/m², or less if those elements reacted in turn"]}, "run_times": ["structure search with the learned potential PET-MAD, 3 runs (167 to 250 atoms): 1,219 to 1,372 s each on 16 vCPUs (AMD EPYC).", "r²SCAN relaxation in our DFT code, 2 runs (167 to 181 atoms): 123 to 280 s each on 16 vCPUs (Intel Xeon).", "r²SCAN single point in our DFT code (167 atoms): 867 s on 16 vCPUs (Intel Xeon).", "r²SCAN single point in our DFT code (181 atoms): 230 s on 16 vCPUs (Intel Xeon)."]}